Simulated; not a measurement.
{"formula": "GeBr4", "space_group": "P2_1/c", "property": "refractive index and optical absorption", "method": {"name": "r²SCAN+rVV10 by independent particles, moved to HSE06's gap, without excitons, local fields, phonons or spin–orbit coupling", "program": "dft", "known_error": "In our tests on three crystals of molecules or rare-gas atoms the refractive index was 6 to 9% too high, partly because their relaxed cells are denser than the measured ones."}, "notes": ["The onsets rest on HSE06's gap, which is too narrow in such crystals, and leave out excitons, which lower a real edge and so take back much of that error, or reverse it. In our two tests, that gap lay 0.3 and 0.4 eV above the measured edge of absorption.", "The remaining notes are on the crystal's structure and ground state.", "In a crystal of molecules, the gap in r²SCAN+rVV10 was typically 35 to 45% narrower than by G₀W₀ in our tests."], "caution": "Some of these results are doubtful; see the notes after them.", "values": {"refractive_index_at_long_wavelengths": 1.87, "electronic_permittivity": 3.5, "refractive_index_at_589_nm": 1.92, "refractive_index_at_589_nm_by_polarisation": {"at 5° from c": 1.92, "nearly perpendicular to the bc plane": 1.92, "along b": 1.93}, "birefringence_at_long_wavelengths": 0.009, "birefringence_at_589_nm": 0.01, "abbe_number": 24, "onset_of_direct_absorption_at_1_per_μm_eV": 4.29, "onset_above_band_gap_eV": 0.08, "onset_of_direct_absorption_at_10_per_μm_eV": 4.39, "direct_absorption_at_589_nm_per_μm": 0, "efficiency_of_an_ideal_solar_cell_0.5_μm_thick_by_direct_absorption_percent": 0.0}, "structure": {"cell": {"a": 10.042, "b": 6.699, "c": 10.157, "beta": 102.04}, "sites": [["Ge", "4e", 0.248, 0.0759, 0.364], ["Br", "4e", 0.0651, 0.072, 0.1876], ["Br", "4e", 0.1931, 0.5861, 0.0428], ["Br", "4e", 0.3089, 0.1023, 0.9216], ["Br", "4e", 0.4271, 0.5831, 0.8033]], "relaxed_in": "r²SCAN+rVV10", "starting_structure": "a measured one from the Crystallography Open Database"}, "ground_state": {"method": "r²SCAN+rVV10", "program": "dft", "energy_above_hull_meV_per_atom": 0, "magnetic_order": "none"}, "notes_on_the_results": {"notes": ["Every transition is moved up by 0.83 eV, which makes the least direct gap 4.24 eV, as in HSE06. The band gap in HSE06 is 4.21 eV, and without phonons nothing is absorbed between the two.", "The transition across r²SCAN+rVV10's least direct gap, at Γ, is weak: its Kane energy 2|p|²/m is 0.42 eV, as a mean over polarisations. The first transition at that point whose mean Kane energy is 1 eV or more lies 0.08 eV higher.", "The polarisations' onsets lie close together: their spread, from where one reaches 1 per μm to where all do, is 0.05 eV.", "Up to 11 eV, the mean ε₂, smoothed by 0.1 eV, has peaks of 2.1 at 5.1 eV, 11 at 7.6 eV and 7.2 at 10.5 eV.", "Spin–orbit coupling, which is left out, narrows the band gap by 0.06 eV, and may move the onsets by as much."]}, "run_times": {"this_property": ["HSE06 single point with band energies (20 atoms, 12 k-points, bands at 9 k-points): 37 s on 32 vCPUs (AMD EPYC).", "r²SCAN+rVV10 single point with independent-particle optics (20 atoms, 32 k-points, 16-point k-mesh for the optics, 199 bands, k·p interpolation between the k-points): 73 s on 16 vCPUs (Intel Xeon).", "r²SCAN+rVV10 single point with independent-particle optics (20 atoms, 32 k-points, 1 k-point for the optics, 47 empty bands): 24 s on 16 vCPUs (AMD EPYC).", "Together these used 46 vCPU-minutes."]}}